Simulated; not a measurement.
{"formula": "LaFe2Al", "space_group": "Pmma", "property": "Bader charges", "method": {"name": "r²SCAN, with Bader's analysis of the density", "program": "our DFT code", "known_error": "In our tests on over 100 crystals, our DFT code's and VASP's mean charges of an element differed by 0.01 e in the median, and by about 0.3 e at most, in perchlorates, where our DFT code's match a calculation with all the electrons."}, "notes": ["Sites are numbered by element in the order of the structure's list, and are given only where an element's atoms differ by 0.05 e or more.", "A Bader charge is not an oxidation state: in a salt it's usually smaller, and in an alloy it also counts how the atoms share the space.", "Our own script averages the atoms' charges, and gives any maximum of the density on a bond between two like atoms of a non-metal or metalloid to those atoms.", "Electrons between the atoms, as in an electride, count as an atom's unless the density has a maximum there.", "The remaining notes are on the crystal's structure and ground state.", "r²SCAN puts the magnetic metals Cr, Fe and Co too low in energy beside many of their compounds, so one that has been made can seem unstable, most of all where that element is among its competing phases.", "r²SCAN can give a metal moments that are too large, or that the real one lacks, and can choose the wrong order."], "caution": "The crystal's structure or ground state is in some doubt; see the notes after the results.", "values": {"mean_charges_e": {"La": 1.23, "Fe": -0.58, "Al": -0.07}, "charges_of_unlike_sites_e": {"Fe1": -0.51, "Fe2": -0.65}, "mean_basin_volumes_Å3": {"La": 23.5, "Fe": 16.2, "Al": 20.8}}, "structure": {"cell": {"a": 5.225, "b": 4.017, "c": 7.298}, "sites": [["La", "2e", 0.25, 0, 0.3246], ["Fe", "2b", 0, 0.5, 0], ["Fe", "2e", 0.25, 0, 0.9168], ["Al", "2f", 0.25, 0.5, 0.6977]], "relaxed_in": "r²SCAN", "starting_structure": "a calculated one from the Alexandria database"}, "ground_state": {"method": "r²SCAN", "program": "our DFT code", "energy_above_hull_meV_per_atom": 68, "magnetic_order": "antiferromagnetic", "kind_of_order_is_decided_in_this_method": false}, "notes_on_the_results": {"notes": ["The remaining notes are on the crystal's structure and ground state.", "The magnetic order is undecided, since the lowest states are too close to rank with confidence."]}, "run_times": {"this_property": ["Our DFT code, r²SCAN single point with Bader charges (16 atoms, 288 k-points, spin-polarised): 37 s on 16 vCPUs (AMD EPYC)."]}}